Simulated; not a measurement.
{"formula": "Cs2CoO3", "space_group": "Cmce", "property": "relaxed structure and formation energy", "method": {"name": "r²SCAN+U (U = 2.3 eV on Co)", "program": "dft", "known_error": "On oxides and halides with a U in our tests, it missed measured formation enthalpies by 0.03 eV per atom and volumes by 1% on average. Its competing phases and elements may have used any of our builds. Put on one zero, their energies agreed within 0.13 meV per atom in nine of ten, but about one magnetic run in fifty ended in another state."}, "notes": ["A learned potential took the relaxation's first steps, and DFT finished it. No distortion of lower symmetry was looked for, except any that an order of spins or orbitals brings, so the crystal may be unstable against one.", "The hull is built from a list of measured and predicted phases of these elements, in the same method. Most of those were relaxed by a learned potential and then loosely by DFT, which in a few left the potential's cell as it was.", "The energies of the metals with a U, and of O₂, F₂ and Cl₂, each have a shift that is fitted to measured formation enthalpies.", "A label such as Cs1 counts that element's sites, in the structure's order.", "The formation energy is relative to bcc Cs, Co's fitted energy and O₂'s fitted energy.", "Its gap is called direct or indirect in the zone of the magnetic cell, which is twice as large as the crystal's primitive cell and folds its bands.", "In our tests on oxides, the gap in r²SCAN with a U missed measured ones by 0.5 eV on average, and was about as often too wide as too narrow.", "r²SCAN+U can choose the wrong magnetic order, or give one to a crystal that really has none."], "structure": {"cell": {"a": 5.995, "b": 12.58, "c": 13.794}, "sites": [["Cs", "8f", 0, 0.0562, 0.1395], ["Cs", "8f", 0, 0.1377, 0.574], ["Co", "8f", 0, 0.2396, 0.3239], ["O", "8e", 0.25, 0.2659, 0.25], ["O", "8f", 0, 0.1044, 0.3563], ["O", "8f", 0, 0.1767, 0.9252]], "relaxed_in": "r²SCAN+U (U = 2.3 eV on Co)", "before_relaxation": {"source": "a calculated one from the Materials Project", "space_group": "Cmce", "cell": {"a": 6.107, "b": 12.793, "c": 13.997}, "sites": [["Cs", "8f", 0, 0.0572, 0.1404], ["Cs", "8f", 0, 0.14, 0.577], ["Co", "8f", 0, 0.238, 0.3245], ["O", "8e", 0.25, 0.2672, 0.25], ["O", "8f", 0, 0.1049, 0.3583], ["O", "8f", 0, 0.1777, 0.9247]]}}, "values": {"formation_energy_eV_per_atom": -1.397, "energy_above_hull_meV_per_atom": 0, "band_gap_eV": 1.81, "gap_is_direct": true, "least_direct_gap_eV": 1.81, "density_g_per_cm3": 4.76, "volume_Å3_per_atom": 21.67, "magnetic_order": "antiferromagnetic", "kind_of_order_is_decided_in_this_method": true, "net_moment_μB_per_formula_unit": 0.0, "dimensions_of_bonding": 3, "is_polar": false, "nearest_neighbours_Å": {"Co–O": 1.75, "Cs–O": 3.03}, "neighbours": {"Cs1": "7 O at 3.05 to 3.39 Å", "Cs2": "7 O at 3.03 to 3.19 Å", "Co": "4 O (1 at 1.75, 1 at 1.76 and 2 at 1.84 Å) [CoO₄ tetrahedron]", "O1": "2 Co at 1.84 Å (159° apart) and 4 Cs (2 at 3.10 and 2 at 3.39 Å)", "O2": "1 Co at 1.76 Å and 5 Cs at 3.03 to 3.19 Å", "O3": "1 Co at 1.75 Å and 5 Cs at 3.04 to 3.32 Å"}, "shortest_distances_of_other_pairs_Å": {"Cs–Co": 3.43, "Co–Co": 3.63, "Cs–Cs": 3.96}, "lowest_mixture_of_other_formulas": [{"formula": "Cs6Co2O7", "space_group": "P2_1/c", "share_of_atoms": 0.714, "formation_energy_eV_per_atom": -1.422, "structure_is_from": "the Materials Project"}, {"formula": "CsCo2O4", "space_group": "Pmmn", "share_of_atoms": 0.25, "formation_energy_eV_per_atom": -1.306, "structure_is_by_analogy": true}, {"formula": "CsO2", "space_group": "C2/c", "share_of_atoms": 0.036, "formation_energy_eV_per_atom": -1.056, "structure_is_from": "our own calculations"}], "energy_above_that_mixture_meV_per_atom": -17}, "notes_on_the_results": {"notes": ["Through its 4 O, Co shares corners with 2 Co (Co–O–Co 159°). That count leaves out Cs.", "Another structure of this formula, one built by analogy in space group Cmcm, lies 20 meV per atom above the crystal.", "The relaxed crystal is itself among the listed phases, one from the Materials Project, and the Materials Project or the COD lists a sample in its space group.", "Occupations of the d shells' natural orbitals, out of 1 for each spin, with U = 2.3 eV on Co: Co, majority 0.99 × 3, 0.98 × 2 and minority 0.45, 0.42 × 2, 0.40, 0.32."]}, "run_times": {"relaxation_and_ground_state": ["r²SCAN+U single point, 8 runs (24 atoms, spin-polarised): from 28 s to 37 s (both of those: 16 k-points, light settings) on 4 vCPUs (AMD EPYC), summing to 4.4 min.", "r²SCAN+U single point, 16 runs (spin-polarised): from 14 s (24 atoms, 81 k-points, light settings) to 37 s (48 atoms, 40 k-points) on 16 vCPUs (AMD EPYC), summing to 5.7 min.", "r²SCAN+U relaxation, 2 runs (spin-polarised): 34 s (48 atoms, 8 k-points, 6 steps) and 45 s (24 atoms, 48 k-points, 7 steps) on 16 vCPUs (AMD EPYC).", "r²SCAN+U single point (24 atoms, 16 k-points, light settings): 24 s on 4 vCPUs (AMD EPYC).", "r²SCAN+U single point with band energies, 2 runs (48 atoms, 40 k-points, spin-polarised): 86 s (bands at 30 k-points) and 1.7 min (bands at 41 k-points) on 16 vCPUs (AMD EPYC).", "Together these used 3.0 vCPU-hours."]}}